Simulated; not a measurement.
{"formula": "Ag2Pb2US6", "space_group": "C2/m", "property": "spin–orbit splittings at the band edges", "method": {"name": "r²SCAN with spin–orbit coupling", "program": "dft", "known_error": "In our tests on 11 semiconductors with no atom heavier than tellurium, r²SCAN's split-off energies were typically 5% under the measured ones (in Carrier and Wei, arXiv:cond-mat/0403409), while its gaps are usually too narrow, and its spin splittings have had only one test against measurement (Sakano et al., arXiv:1205.3005)."}, "notes": ["The bands, and so the gap, were made self-consistent with spin–orbit coupling, with no atom moved.", "The crystal has an inversion, which with time reversal keeps every level twofold, so no band's spins are split.", "Coordinates of k are in the reciprocal axes of the conventional cell.", "The remaining notes are on the crystal's structure and ground state.", "r²SCAN+rVV10 puts Cu's and Ag's filled d levels too high, so such a compound's gap is typically 0.6 to 1.1 eV too narrow, and can close.", "With spin–orbit coupling a gap in r²SCAN+rVV10 is usually too narrow, so it needn't be nearer the real one than the gap without."], "structure": {"cell": {"a": 7.272, "b": 12.449, "c": 6.294, "beta": 103.79}, "sites": [["Ag", "4g", 0, 0.1227, 0], ["Pb", "4h", 0, 0.3276, 0.5], ["U", "2c", 0, 0, 0.5], ["S", "4i", 0.2492, 0, 0.2747], ["S", "8j", 0.2005, 0.1508, 0.736]], "relaxed_in": "r²SCAN+rVV10", "starting_structure": "a calculated one from the Alexandria database"}, "values": {"r²SCAN_gap_without_the_coupling_eV": 0.67, "r²SCAN_gap_with_the_coupling_eV": 0.5, "valence_top_at": "near k = (0.57, 0.02, −0.59)", "conduction_bottom_at": "near k = (0.27, 1, −0.43)", "valence_spin_splitting_meV": 0, "valence_spin_splitting_coefficient_α_eV_Å": 0, "conduction_spin_splitting_meV": 0, "conduction_spin_splitting_coefficient_α_eV_Å": 0}, "ground_state": {"method": "r²SCAN+rVV10", "program": "dft", "energy_above_hull_meV_per_atom": 37, "magnetic_order": "none"}, "notes_on_the_results": {"notes": ["Without the coupling, the conduction edge at the zone-boundary point k = (0.5, 0.5, −0.5) has three levels within 363 meV. With it, the second pair of levels there lies 461 meV higher than the first, and the third 643 meV higher. The closest fit to one threefold level has a split-off energy of 461 meV. That doesn't count as a value, since they may be unrelated f levels of U.", "Without the coupling, the valence edge isn't a threefold level that lies clear of the other bands, so it gets no split-off energy."]}, "run_times": {"this_property": ["r²SCAN single point, 2 runs (11 atoms): 12 s (36 k-points) and 30 s (150 k-points) on 4 vCPUs (Intel Xeon).", "r²SCAN single point with band energies (11 atoms, 80 k-points, bands at 158 k-points): 13 s on 16 vCPUs (AMD EPYC).", "r²SCAN single point with band energies, 2 runs (11 atoms, 80 k-points): 28 s (bands at 43 k-points) and 28 s (bands at 30 k-points) on 4 vCPUs (Intel Xeon).", "r²SCAN+SOC single point with band energies (11 atoms, 60 k-points, with a search for the band edges over many further k-points): 14 s on 16 vCPUs (AMD EPYC).", "Together these used 14 vCPU-minutes."]}}